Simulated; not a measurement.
{"step": "SiFI3* → SiI3* + F*", "face": "tetragonal MoSi₂(110)", "about": "Part of a network of reactions for the thermal atomic layer deposition of MoSi2 on itself. The slab was cut from the crystal at rev-vdW-DF2's lattice (a = 3.215, c = 7.867 Å), and is 6.8 Å thick, with its lowest 50% of atoms held and Mo and Si outermost. In rev-vdW-DF2 its surface energy is 8% above that of the lowest face that was tried, (112), at chemical potentials midway between those of the film's equilibria with its two neighbouring solids. In rev-vdW-DF2's tests of this slab with Cl, CO and an adatom, a finer k-mesh than the energies' moved an energy of adsorption by up to 0.005 eV (0.2%), a wider cell (where the site was the same) by 0.007 eV (0.3%), and more held layers by 0.04 eV (2.1%), where the percentages are of those energies' mean size. The film is taken to be this form of the crystal, though it may grow in another, or be amorphous.", "method": "Plane-wave PAW DFT in our DFT code. rev-vdW-DF2 made the structures and vibrations, from starts that learned potentials proposed, and r²SCAN+rVV10, optB88-vdW and RPBE are single points on those structures. optB88-vdW is close kin to rev-vdW-DF2, so their agreement shows little, and RPBE has no dispersion, so it binds large fragments too weakly. A star marks what is adsorbed. Each fragment is alone in its cell on a clean face, where a film that grows is crowded and rough. Energies are electronic, with no zero-point energy unless they say so. The slab is Mo28Si56, with its lowest 42 atoms held, in a cell of 1.25 nm² by 25 Å, with a dipole correction. Its k-mesh is 2×2 shifted for structures and 3×3 for energies, which are extrapolated from a Gaussian smearing of 0.2 eV. Each energy had a search for lower electronic states. rev-vdW-DF2's also tested for a magnet, and the other methods have spin only where it found one. Wavenumbers are with the slab held still, so by the reduced mass the stretch of a bond to one of its atoms is too low, by up to about half where that atom is much the lighter. Reactants and products are each at their lowest found, and apart, from runs that aren't among those timed here. For a metal complex that any cycle doses, a whole silane, H2, O2, O3 and N2O, that is only among the forms in which it lands from the gas. Free molecules and solids were relaxed in rev-vdW-DF2 too, in cells and meshes of their own, and each method has one cutoff for them and the slab. Atoms count as bonded within 1.22 times the sum of their covalent radii plus 0.1 Å, and hollows of different stacking aren't told apart.", "search": "The learned potential PET-MAD began 36 scans and 80 guesses with the bonds half made, and refined the lowest. Another learned potential climbed from 32 copies of the lowest tops. DFT tried 3 of the lowest paths, and a lower one may exist. Moves between sites and conformers are taken to be faster than the step. One calculator jumped between all these structures, which is the likely cause of any warning on its trajectory's energy.", "known_errors": ["Against 15 barriers of small molecules on Ru, Rh, Ir and NiAl, derived from measurements (three are those of functionals that match molecular beams, one of them RPBE), the mean absolute error was 0.41 eV (46% of the mean size) in rev-vdW-DF2, 0.50 (55%) in r²SCAN+rVV10, 0.35 (39%) in optB88-vdW and 0.16 (18%) in RPBE. On average rev-vdW-DF2 put the 7 from the gas 0.56 eV (77%) too low, the 5 splittings on the surface 0.29 eV (31%) too low and the 3 recombinations 0.28 eV (22%) too high. In rev-vdW-DF2, 29 differences between them of over 0.2 eV (0.87 on average) were 58% off, and 86% had the right sign. So rev-vdW-DF2 missed our pass mark (0.2 eV and 25%, with differences under 50% off and 85% right in sign). RPBE met it. Trends between faces are barely tested. No measured case had a halogen, a precursor or a large ligand, or was on Mo or a silicide.", "A random 162 steps were searched again on PET-MAD alone, about three times as hard and from another seed. In rev-vdW-DF2 its top was over 0.1 eV lower (about 14% of a typical barrier) in 24, and that much higher in 11. Only 10 of the lower ones were converged saddles that lead to the products, and those were at most 0.5 eV lower.", "As a test of the program alone, VASP made r²SCAN+rVV10 single points on the same structures for 1099 steps of smaller fragments without spin. Its barriers differed from our DFT code's by a mean 0.004 eV (0.6% of their mean size), and by at most 0.03."], "outcome": "The top is a saddle that was converged on DFT's forces, with a negative curvature along its mode. DFT relaxations from its two sides gave the structures before and after it. Those could stop at 0.05 eV/Å, so either may be a shelf and no true minimum. The F–Si distance is already 2.42 Å in the minimum before this saddle, which is past what counts as a bond. ", "top_above_the_reactants_eV": {"rev-vdW-DF2": 0.61, "r²SCAN+rVV10": 0.73, "optB88-vdW": 0.61, "RPBE": 0.72, "range": "0.12 eV, 18% of their mean size (0.12 eV without RPBE)"}, "top_above_the_free_molecule_eV": {"rev-vdW-DF2": -2.52, "r²SCAN+rVV10": -2.29, "optB88-vdW": -2.52, "RPBE": -0.74, "range": "1.78 eV, 88% of their mean size (0.23 eV without RPBE)", "signs": "agree"}, "reaction_energy_eV": {"rev-vdW-DF2": 0.28, "r²SCAN+rVV10": 0.33, "optB88-vdW": 0.3, "RPBE": 0.12, "range": "0.21 eV, 82% of their mean size (0.05 eV without RPBE)", "signs": "agree"}, "rates": {"about": "By transition-state theory, at kT/h over the highest in free energy of the top and the two sides, with no tunnelling, diffusion or count of equivalent paths. Where two fragments meet, a constant is per site, and is to be multiplied by both coverages. The adsorbate's atoms vibrate harmonically on a rigid slab, with imaginary modes and those under 50 cm⁻¹ raised to that, which understates the entropy of what is loosely bound.", "°C": [200, 300, 400], "forward": {"rev-vdW-DF2_zero_point_change_to_the_top_eV": -0.02, "rev-vdW-DF2_prefactor_over_the_top_at_300_°C_per_s": "4.4e+12", "log10_rate_constant_per_s": {"rev-vdW-DF2": [6.3, 7.5, 8.3], "r²SCAN+rVV10": [5.1, 6.4, 7.3], "optB88-vdW": [6.4, 7.5, 8.3], "RPBE": [5.2, 6.5, 7.4], "range": [1.3, 1.1, 1.0], "range_without_RPBE": [1.3, 1.1, 1.0]}}, "backward": {"rev-vdW-DF2_zero_point_change_to_the_top_eV": 0.0, "rev-vdW-DF2_prefactor_over_the_top_at_300_°C_per_s": "1.8e+12", "log10_rate_constant_per_s": {"rev-vdW-DF2": [8.7, 9.3, 9.8], "r²SCAN+rVV10": [8.0, 8.7, 9.2], "optB88-vdW": [9.0, 9.5, 10.0], "RPBE": [5.9, 7.0, 7.8], "range": [3.1, 2.5, 2.2], "range_without_RPBE": [1.0, 0.8, 0.8]}}, "from_the_gas": {"about": "Of an ideal gas that is trapped at every collision, and then either leaves or takes this step, on 15 sites a nm².", "collisions_per_site_and_s_at_10_Pa": [3900.0, 3500.0, 3300.0], "log10_chance_per_collision": {"rev-vdW-DF2": [0.0, 0.0, 0.0], "r²SCAN+rVV10": [0.0, 0.0, 0.0], "optB88-vdW": [0.0, 0.0, 0.0], "RPBE": [0.0, 0.0, -0.1], "range": [0.0, 0.0, 0.1], "range_without_RPBE": [0.0, 0.0, 0.0]}}}, "in_rev-vdW-DF2": {"apart": {"SiFI3*": "Si to 1 Si; I to 1 Mo (×3)", "F*": "F to 1 Mo", "SiI3*": "I to 1 Mo (×2); Si to 1 Mo and 1 Si"}, "along_the_path": {"before": {"eV_against_the_top_on_the_structures_mesh": -0.02, "parting_F1–Si2_Å": 2.42, "bonded": "F to 1 Si; Si to 1 Si; I to 1 Mo (×3)"}, "top": {"eV_against_the_top_on_the_structures_mesh": 0.0, "parting_F1–Si2_Å": 3.32, "bonded": "F to 1 Si; Si to 1 Si; I to 1 Mo (×3)"}, "after": {"eV_against_the_top_on_the_structures_mesh": -0.09, "parting_F1–Si2_Å": 3.88, "bonded": "F to 1 Si; Si to 1 Mo and 1 Si; I to 1 Mo (×3)"}}, "at_the_top": {"bonds_to_the_slab_Å": {"F1–Si(s)": [1.67], "Si2–Si(s)": [2.36], "I3–Mo(s)": [2.88], "I4–Mo(s)": [2.92], "I5–Mo(s)": [2.87]}, "own_bonds_Å": {"Si2–I3": 2.75, "Si2–I4": 2.68, "Si2–I5": 2.77}, "bader_charge_e": -1.33, "bader_charges_e": {"F1": -0.88, "Si2": 0.53, "I3": -0.32, "I4": -0.35, "I5": -0.32}, "work_function_eV": {"clean": 4.45, "with_it": 4.66}, "d_band_centre_of_the_bonded_atoms_when_clean_eV": -0.11, "largest_move_of_a_slab_atom_Å": 0.4, "wavenumbers_cm-1": "1 35 43 45 54 62 87 92 101 131 181 201 206 278 541", "structure_Å": "F1 0.00 0.00 2.03; Si2 3.25 -0.63 2.29; I3 1.69 -2.84 2.77; I4 5.82 -1.11 2.90; I5 2.61 2.02 2.76; Si(s) 0.29 -0.04 0.39; Si(s) 2.81 -0.54 -0.03; Mo(s) 1.19 -2.58 -0.06; Mo(s) 5.47 -1.05 -0.01; Mo(s) 2.06 1.97 -0.06"}}, "doubts": ["Some of these results are doubtful; see the notes after them."], "notes_on_the_results": {"doubts": ["On a rigid slab the saddle has no imaginary mode, so its lowest one is left out of the rates.", "On PET-MAD the molecule broke as it landed in 45 of 112 tries, so it probably also has a faster way to split than this one."]}, "run_times": ["a search for a fragment's poses with the learned potential PET-MAD (89 atoms): 1,302 s on 16 vCPUs (Intel Xeon).", "a search for a step's saddles with the learned potential PET-MAD (89 atoms): 3,313 s on 16 vCPUs (AMD EPYC).", "rev-vdW-DF2 search for a saddle and its ends in our DFT code, with the learned potential PET-MAD choosing the steps, 2 runs (89 atoms): 441 to 1,622 s each on 16 vCPUs (AMD EPYC, Intel Xeon).", "rev-vdW-DF2 relaxation of a slab in our DFT code (84 atoms): 23 s on 16 vCPUs (AMD EPYC).", "rev-vdW-DF2 single point on a slab in our DFT code, with a search for lower electronic states, 3 runs (84 to 89 atoms): 23 to 313 s each on 16 vCPUs (AMD EPYC, Intel Xeon).", "r²SCAN+rVV10 single point on a slab in our DFT code, with a search for lower electronic states, 2 runs (84 to 89 atoms): 89 to 127 s each on 16 vCPUs (AMD EPYC).", "optB88-vdW single point on a slab in our DFT code, with a search for lower electronic states, 2 runs (84 to 89 atoms): 34 to 84 s each on 16 vCPUs (AMD EPYC, Intel Xeon).", "RPBE single point on a slab in our DFT code, with a search for lower electronic states, 2 runs (84 to 89 atoms): 37 to 65 s each on 16 vCPUs (AMD EPYC, Intel Xeon).", "searches for saddles and their ends with a learned potential, and not DFT (89 atoms): 18 s on one shared H100.", "rev-vdW-DF2 force constants of an adsorbate by finite differences in our DFT code (89 atoms): 736 s on 16 vCPUs (AMD EPYC)."]}